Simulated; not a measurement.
{"formula": "Rb4BaU3O12", "space_group": "Im-3m", "property": "effective masses", "method": {"name": "r²SCAN without spin–orbit coupling or phonons, as the bare bands' conductivity masses, averaged over each edge's carriers at 300 K", "program": "The DFT code and BoltzTraP2 26.3.1"}, "notes": ["The distance to the next band is the least at one k-point, among the states within 0.1 eV of the edge.", "A density-of-states mass gives the effective density of states at 300 K, and can lie under the conductivity mass where a band isn't parabolic.", "Values are capped at 50 mₑ. A heavier mass is only rough, and the interpolation's noise can make it far too light.", "In reality an actinide's 5f bands are much changed by spin–orbit coupling and by correlation, which are left out, so the figures for any edge that is made of them are only a rough guide.", "The remaining notes are on the crystal's structure and ground state.", "Where empty 5f levels set the gap, that in r²SCAN can be far narrower than a hybrid functional's, and we haven't tested it against measurement.", "With spin–orbit coupling a gap in r²SCAN is usually too narrow, so it needn't be nearer the real one than the gap without."], "caution": "Some of these results are doubtful; see the notes after them.", "structure": {"cell": {"a": 8.884}, "sites": [["Rb", "8c", 0.25, 0.25, 0.25], ["Ba", "2a", 0, 0, 0], ["U", "6b", 0, 0.5, 0.5], ["O", "12d", 0.25, 0, 0.5], ["O", "12e", 0.2854, 0, 0]], "relaxed_in": "r²SCAN", "starting_structure": "a calculated one from the Alexandria database"}, "values": {"electron_mass_mₑ": "over 50", "electron_density_of_states_mass_mₑ": 23, "effective_density_of_conduction_states_at_300_K_per_cm3": 2.7e+21, "conduction_bottom_at": "H", "distance_to_the_next_conduction_band_eV": 0.0, "hole_mass_mₑ": 2.0, "hole_density_of_states_mass_mₑ": 5.1, "effective_density_of_valence_states_at_300_K_per_cm3": 2.9e+20, "valence_top_at": "Γ", "distance_to_the_next_valence_band_eV": 0.0}, "ground_state": {"method": "r²SCAN", "program": "dft", "energy_above_hull_meV_per_atom": 20, "magnetic_order": "none"}, "notes_on_the_results": {"notes": ["Electrons, whose edge lies at H: 83 mₑ in all directions. Their density-of-states mass, with all bands and valleys, is 22.8 mₑ. At the edge's own wavevector, the next band lies 0.04 eV higher. Among the states within 0.1 eV of the edge, that vertical distance falls to zero.", "Three bands meet at the valence top, to within 5 meV.", "HSE06 puts the conduction bottom at Γ, so the electrons' masses may differ from these."], "on_the_method": {"known_error": "We have no test on bands as narrow as its electrons', whose masses depend strongly on the functional, and whose real carriers often hop as small polarons."}}, "run_times": {"this_property": ["r²SCAN single point with band energies (20 atoms, 3×3×3 k-mesh, bands at 16 k-points): 15 s on 4 vCPUs (AMD EPYC).", "r²SCAN single point with band energies, 5 runs (20 atoms, 3×3×3 k-mesh): from 6 s (bands at 96 k-points) to 21 s (bands at 320 k-points) on 16 vCPUs, summing to 72 s.", "BoltzTraP2, band interpolation and Boltzmann transport (20 atoms, 15 bands, 212 irreducible k-points): 9 s on 4 vCPUs (AMD EPYC).", "Together these used 21 vCPU-minutes."]}}